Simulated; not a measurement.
{"formula": "Li2TaNbSe4", "space_group": "P-6m2", "property": "relaxed structure and formation energy", "method": {"name": "r²SCAN", "program": "dft", "known_error": "On compounds other than oxides and halides in our tests, it missed measured formation enthalpies by 0.06 eV per atom and volumes by 1.6% on average. Its competing phases and elements may have used any of our builds. Put on one zero, their energies agreed within 0.13 meV per atom in nine of ten, but about one magnetic run in fifty ended in another state."}, "notes": ["A learned potential took the relaxation's first steps, and DFT finished it. No distortion of lower symmetry was looked for, except any that an order of spins or orbitals brings, so the crystal may be unstable against one.", "The values with spin–orbit coupling rest on a further run, with no atom moved. All the others leave it out.", "The hull is built from a list of measured and predicted phases of these elements, in the same method. Most of those were relaxed by a learned potential and then loosely by DFT, which in a few left the potential's cell as it was.", "In our tests the cohesive energies of 22 transition metals missed by 0.4 eV per atom on average, and a compound carries its elements' errors in proportion.", "A label such as Se1 counts that element's sites, in the structure's order.", "The formation energy is relative to bcc Li, bcc Ta, bcc Nb and trigonal Se.", "Our list of phases has no other structure of this formula, so none was compared."], "structure": {"cell": {"a": 3.512, "c": 13.57}, "sites": [["Li", "2g", 0, 0, 0.2497], ["Ta", "1a", 0, 0, 0], ["Nb", "1b", 0, 0, 0.5], ["Se", "2h", "1/3", "2/3", 0.1219], ["Se", "2i", "2/3", "1/3", 0.3775]], "relaxed_in": "r²SCAN", "before_relaxation": {"source": "a calculated one from the Open Quantum Materials Database", "space_group": "P-6m2", "cell": {"a": 3.517, "c": 13.494}, "sites": [["Li", "2g", 0, 0, 0.25], ["Ta", "1a", 0, 0, 0], ["Nb", "1b", 0, 0, 0.5], ["Se", "2h", "1/3", "2/3", 0.1236], ["Se", "2i", "2/3", "1/3", 0.3762]]}}, "values": {"formation_energy_eV_per_atom": -1.196, "energy_above_hull_meV_per_atom": 0, "cohesive_energy_eV_per_atom": 4.65, "band_gap_eV": 0.73, "gap_is_direct": false, "least_direct_gap_eV": 1.23, "density_g_per_cm3": 6.92, "volume_Å3_per_atom": 18.12, "magnetic_order": "none", "formation_energy_with_spin_orbit_eV_per_atom": -1.192, "band_gap_with_spin_orbit_eV": 0.7, "least_direct_gap_with_spin_orbit_eV": 1.05, "dimensions_of_bonding": 3, "is_polar": false, "nearest_neighbours_Å": {"Nb–Se": 2.62, "Ta–Se": 2.62, "Li–Se": 2.67}, "neighbours": {"Li": "6 Se at 2.67 Å [LiSe₆ octahedron, angles 82 to 98°]", "Ta": "6 Se at 2.62 Å, 2 Li at 3.39 Å and 6 Ta at 3.51 Å [TaSe₆ trigonal prism]", "Nb": "6 Se at 2.62 Å, 2 Li at 3.40 Å and 6 Nb at 3.51 Å [NbSe₆ trigonal prism]", "Se1": "3 Ta at 2.62 Å and 3 Li at 2.67 Å", "Se2": "3 Nb at 2.62 Å and 3 Li at 2.67 Å"}, "shortest_distances_of_other_pairs_Å": {"Li–Li": 3.51}, "lowest_mixture_of_other_formulas": [{"formula": "LiNbSe2", "space_group": "P6_3/mmc", "share_of_atoms": 0.5, "formation_energy_eV_per_atom": -1.243, "structure_is_from": "the Materials Project"}, {"formula": "LiTaSe2", "space_group": "P6_3/mmc", "share_of_atoms": 0.5, "formation_energy_eV_per_atom": -1.149, "structure_is_by_analogy": true}], "energy_above_that_mixture_meV_per_atom": 0}, "notes_on_the_results": {"notes": ["Through its 6 Se, Li shares faces with 1 Ta and 1 Nb, edges with 6 Li, and corners with 6 Ta and 6 Nb. Through its 6 Se, Ta shares faces with 2 Li, edges with 6 Ta, and corners with 12 Li. Through its 6 Se, Nb shares faces with 2 Li, edges with 6 Nb, and corners with 12 Li.", "The relaxed crystal is itself among the listed phases, one from OQMD.", "No moments survive from a start with parallel spins.", "The band gap is indirect, from Γ to a point near k = (0.18, 0.18, 0). The least direct gap lies at H. Here k is in the reciprocal axes of the conventional cell.", "At its size, the gap in r²SCAN is typically 20 to 40% too narrow, by our tests, and can be under half the real one."]}, "run_times": {"relaxation_and_ground_state": ["The learned potential PET-MAD, first guess at the structure, which DFT may not use (8 atoms): 12 s on 4 vCPUs (Intel Xeon).", "r²SCAN single point, 4 runs (8 atoms): from 6 s (98 k-points) to 16 s (432 k-points) on 4 vCPUs, summing to 45 s.", "r²SCAN relaxation (8 atoms, 192 k-points, 6 steps): 25 s on 4 vCPUs (Intel Xeon).", "r²SCAN single point with band energies, 3 runs (8 atoms, 243 k-points): from 8 s (bands at 8 k-points) to 18 s (bands at 91 k-points) on 4 vCPUs (Intel Xeon), summing to 37 s.", "r²SCAN+SOC single point with band energies (8 atoms, 98 k-points, bands at 9 k-points): 19 s on 4 vCPUs (Intel Xeon).", "Together these used 9.2 vCPU-minutes."]}}